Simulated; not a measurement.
{"formula": "MnIn2SbSe6", "space_group": "C2/c", "property": "band gap", "method": {"name": "HSE06, without phonons or spin–orbit coupling", "program": "dft", "known_error": "In our tests HSE06 and r²SCAN disagreed on which magnets are half-metals, as on Co₂MnSi and Co₂FeSi, and we have no test of one spin's gap against measurement."}, "notes": ["HSE06 exaggerates a metal's splitting of the spins, and can make a half-metal of one that really has no such gap, or no moments.", "The calculation keeps the crystal's symmetry, so it could miss a gap that needs orbitals or charges to order, or atoms to pair.", "The remaining notes are on the crystal's structure and ground state.", "Without a U, r²SCAN+rVV10 can turn an insulating sulfide or selenide with moments into a metal, as r²SCAN did GaV₄S₈ in our tests, though most such metals had no gap in HSE06 either.", "r²SCAN+rVV10 can give a metal moments that are too large, or that the real one lacks, and can choose the wrong order."], "values": {"band_gap_eV": 0.0, "gap_of_one_spin_eV": 1.78}, "structure": {"cell": {"a": 12.813, "b": 12.193, "c": 6.955, "beta": 101.28}, "sites": [["Mn", "4e", 0, 0.2431, 0.25], ["In", "8f", 0.1727, 0.09, 0.7939], ["Sb", "4e", 0, 0.5962, 0.25], ["Se", "8f", 0.116, 0.4032, 0.1403], ["Se", "8f", 0.1249, 0.2635, 0.5817], ["Se", "8f", 0.1306, 0.1011, 0.1408]], "relaxed_in": "r²SCAN+rVV10", "starting_structure": "a calculated one from the Alexandria database"}, "ground_state": {"method": "r²SCAN+rVV10", "program": "dft", "energy_above_hull_meV_per_atom": 89, "band_gap_eV": 0.0, "band_gap_with_spin_orbit_eV": 0.0, "magnetic_order": "ferromagnetic"}, "notes_on_the_results": {"notes": ["The valence and conduction bands overlap, by at least 0.29 eV.", "It is a half-metal in HSE06: the minority spin has a gap of 1.78 eV, with the Fermi level about 0.2 eV above the gap's lower edge.", "In r²SCAN+rVV10 it is a half-metal too."]}, "run_times": {"this_property": ["HSE06 single point with band energies, 2 runs (20 atoms, 36 k-points, bands at 12 k-points, spin-polarised): 3.2 to 4.0 min each on 32 vCPUs (Intel Xeon).", "PBEsol+U single point, 2 runs (20 atoms, 9 k-points, spin-polarised): 17 to 19 s each on 4 vCPUs (Intel Xeon).", "PBEsol+U search for the lowest filling of the orbitals (20 atoms, 9 k-points, spin-polarised, light settings): 34 s on 4 vCPUs (Intel Xeon).", "Together these used 3.9 vCPU-hours."]}}